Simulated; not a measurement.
{"formula": "KNdGeS4", "space_group": "P2_1", "property": "infrared spectrum", "method": {"name": "r²SCAN+rVV10, from the harmonic vibrations at Γ and the Born charges, with the response to a field in r²SCAN", "program": "our DFT code", "known_error": "In our tests of r²SCAN on 200 measured infrared and Raman lines of 41 crystals, half of the frequencies were within 1.6% and nine in ten within 7%, soft ones worst, but no intensity was compared with a measurement; none of those tests used our PAW files with 4f in the core."}, "notes": ["By symmetry, the optical modes are 20A + 19B, seen in both Raman and infrared spectra.", "Only a few kinds of bond are examined in naming a mode's motion, so it may also stretch others.", "The lines are at their harmonic, transverse frequencies. Stability away from Γ wasn't calculated. Intensities are areas, averaged over directions and for a mole of the formula as it's written. A relative one has the largest as 100. Brackets give the direction of the field that is absorbed. Only the main shares of the kinetic energy are given.", "The remaining notes are on the crystal's structure and ground state.", "Nd is calculated as trivalent, with its 4f electrons held in the core, so their moment and levels are left out. Its PAW file is pslibrary's, regenerated with an added f projector that was set by agreement with VASP.", "The gap in r²SCAN+rVV10 is usually too narrow, but the 4f levels that are left out, above all Pr's and Tb's, can really lie inside a wide gap, and make the real one narrower still."], "caution": "Some of these results are doubtful; see the notes after them.", "values": {"infrared_active_lines": 39, "strongest_line_cm-1": 233, "its_intensity_km_per_mol": 309, "total_intensity_km_per_mol": 1887, "highest_polar_longitudinal_frequency_cm-1": 444, "lines": [{"frequency_cm-1": 72, "symmetry": "A (∥ b)", "relative_intensity": 2, "raman_active": true, "kinetic_energy": "K 78%"}, {"frequency_cm-1": 74, "symmetry": "A (∥ b)", "relative_intensity": 3, "raman_active": true, "kinetic_energy": "Nd 40%, K 31%, S 20%"}, {"frequency_cm-1": 74, "symmetry": "B (⊥ b)", "relative_intensity": 0, "raman_active": true, "kinetic_energy": "K 67%, S 19%"}, {"frequency_cm-1": 80, "symmetry": "B (⊥ b)", "relative_intensity": 3, "raman_active": true, "kinetic_energy": "K 34%, S 23%, Nd 22%"}, {"frequency_cm-1": 81, "symmetry": "A (∥ b)", "relative_intensity": 0, "raman_active": true, "kinetic_energy": "Nd 44%, S 20%, K 19%"}, {"frequency_cm-1": 82, "symmetry": "B (⊥ b)", "relative_intensity": 0, "raman_active": true, "kinetic_energy": "K 50%, Nd 40%"}, {"frequency_cm-1": 88, "symmetry": "A (∥ b)", "relative_intensity": 7, "raman_active": true, "kinetic_energy": "Nd 48%, S 30%, K 15%"}, {"frequency_cm-1": 90, "symmetry": "A (∥ b)", "relative_intensity": 19, "raman_active": true, "kinetic_energy": "S 39%, Nd 27%, K 19%"}, {"frequency_cm-1": 106, "symmetry": "A (∥ b)", "relative_intensity": 0, "raman_active": true, "kinetic_energy": "K 46%, Ge 29%, S 19%"}, {"frequency_cm-1": 107, "symmetry": "B (⊥ b)", "relative_intensity": 0, "raman_active": true, "kinetic_energy": "S 34%, K 33%, Nd 30%"}, {"frequency_cm-1": 117, "symmetry": "A (∥ b)", "relative_intensity": 1, "raman_active": true, "kinetic_energy": "S 87%", "motion": "turns GeS₄ groups"}, {"frequency_cm-1": 121, "symmetry": "B (⊥ b)", "relative_intensity": 0, "raman_active": true, "kinetic_energy": "S 67%, Ge 23%"}, {"frequency_cm-1": 126, "symmetry": "B (⊥ b)", "relative_intensity": 5, "raman_active": true, "kinetic_energy": "Nd 39%, Ge 34%, S 19%"}, {"frequency_cm-1": 131, "symmetry": "A (∥ b)", "relative_intensity": 0, "raman_active": true, "kinetic_energy": "K 64%, Ge 19%, S 15%"}, {"frequency_cm-1": 135, "symmetry": "B (⊥ b)", "relative_intensity": 35, "raman_active": true, "kinetic_energy": "K 82%"}, {"frequency_cm-1": 142, "symmetry": "B (⊥ b)", "relative_intensity": 51, "raman_active": true, "kinetic_energy": "Nd 46%, S 31%, Ge 22%"}, {"frequency_cm-1": 147, "symmetry": "A (∥ b)", "relative_intensity": 0, "raman_active": true, "kinetic_energy": "S 50%, Nd 26%, Ge 18%"}, {"frequency_cm-1": 149, "symmetry": "A (∥ b)", "relative_intensity": 0, "raman_active": true, "kinetic_energy": "S 47%, Ge 28%, Nd 25%"}, {"frequency_cm-1": 157, "symmetry": "B (⊥ b)", "relative_intensity": 13, "raman_active": true, "kinetic_energy": "S 91%", "motion": "turns GeS₄ groups"}, {"frequency_cm-1": 173, "symmetry": "A (∥ b)", "relative_intensity": 2, "raman_active": true, "kinetic_energy": "S 87%", "motion": "turns GeS₄ groups"}, {"frequency_cm-1": 186, "symmetry": "B (⊥ b)", "relative_intensity": 4, "raman_active": true, "kinetic_energy": "S 97%", "motion": "turns GeS₄ groups"}, {"frequency_cm-1": 195, "symmetry": "A (∥ b)", "relative_intensity": 3, "raman_active": true, "kinetic_energy": "S 91%", "motion": "stretches Nd–S"}, {"frequency_cm-1": 197, "symmetry": "A (∥ b)", "relative_intensity": 64, "raman_active": true, "kinetic_energy": "S 86%", "motion": "stretches Nd–S"}, {"frequency_cm-1": 206, "symmetry": "B (⊥ b)", "relative_intensity": 9, "raman_active": true, "kinetic_energy": "S 91%", "motion": "bends GeS₄ groups"}, {"frequency_cm-1": 216, "symmetry": "B (⊥ b)", "relative_intensity": 5, "raman_active": true, "kinetic_energy": "S 90%", "motion": "bends GeS₄ groups"}, {"frequency_cm-1": 230, "symmetry": "A (∥ b)", "relative_intensity": 20, "raman_active": true, "kinetic_energy": "S 93%", "motion": "bends GeS₄ groups"}, {"frequency_cm-1": 233, "symmetry": "B (⊥ b)", "relative_intensity": 100, "raman_active": true, "kinetic_energy": "S 80%, Ge 17%", "motion": "bends GeS₄ groups"}, {"frequency_cm-1": 247, "symmetry": "A (∥ b)", "relative_intensity": 1, "raman_active": true, "kinetic_energy": "S 87%", "motion": "bends GeS₄ groups"}, {"frequency_cm-1": 247, "symmetry": "B (⊥ b)", "relative_intensity": 26, "raman_active": true, "kinetic_energy": "S 87%", "motion": "bends GeS₄ groups"}, {"frequency_cm-1": 263, "symmetry": "A (∥ b)", "relative_intensity": 0, "raman_active": true, "kinetic_energy": "S 89%", "motion": "bends GeS₄ groups"}, {"frequency_cm-1": 274, "symmetry": "B (⊥ b)", "relative_intensity": 17, "raman_active": true, "kinetic_energy": "S 89%", "motion": "bends GeS₄ groups"}, {"frequency_cm-1": 377, "symmetry": "A (∥ b)", "relative_intensity": 6, "raman_active": true, "kinetic_energy": "S 93%", "motion": "stretches Ge–S"}, {"frequency_cm-1": 380, "symmetry": "B (⊥ b)", "relative_intensity": 10, "raman_active": true, "kinetic_energy": "S 84%, Ge 15%", "motion": "stretches Ge–S"}, {"frequency_cm-1": 381, "symmetry": "A (∥ b)", "relative_intensity": 69, "raman_active": true, "kinetic_energy": "S 72%, Ge 28%", "motion": "stretches Ge–S antisymmetrically"}, {"frequency_cm-1": 384, "symmetry": "B (⊥ b)", "relative_intensity": 0, "raman_active": true, "kinetic_energy": "S 82%, Ge 17%", "motion": "stretches Ge–S"}, {"frequency_cm-1": 399, "symmetry": "A (∥ b)", "relative_intensity": 9, "raman_active": true, "kinetic_energy": "S 70%, Ge 29%", "motion": "stretches Ge–S antisymmetrically"}, {"frequency_cm-1": 405, "symmetry": "B (⊥ b)", "relative_intensity": 36, "raman_active": true, "kinetic_energy": "S 67%, Ge 32%", "motion": "stretches Ge–S antisymmetrically"}, {"frequency_cm-1": 421, "symmetry": "B (⊥ b)", "relative_intensity": 87, "raman_active": true, "kinetic_energy": "S 65%, Ge 35%", "motion": "stretches Ge–S antisymmetrically"}, {"frequency_cm-1": 423, "symmetry": "A (∥ b)", "relative_intensity": 0, "raman_active": true, "kinetic_energy": "S 65%, Ge 35%", "motion": "stretches Ge–S antisymmetrically"}]}, "structure": {"cell": {"a": 6.591, "b": 6.696, "c": 8.566, "beta": 107.71}, "sites": [["K", "2a", 0.2331, 0, 0.4353], ["Nd", "2a", 0.2706, 0.0131, 0.9467], ["Ge", "2a", 0.2804, 0.4831, 0.1843], ["S", "2a", 0.0823, 0.4804, 0.3467], ["S", "2a", 0.0818, 0.4322, 0.9273], ["S", "2a", 0.4767, 0.7433, 0.7693], ["S", "2a", 0.4833, 0.7525, 0.2157]], "relaxed_in": "r²SCAN+rVV10", "starting_structure": "a calculated one from the Materials Project"}, "ground_state": {"method": "r²SCAN+rVV10", "program": "our DFT code", "energy_above_hull_meV_per_atom": 0, "magnetic_order_without_4f_moments": "none"}, "notes_on_the_results": {"notes": ["The second strongest line, at 421 cm⁻¹, is 87% as strong as the strongest, so a small error could make them change places.", "The Born charges, as means over directions and each element's atoms, are 1.35 for K, 3.45 for Nd, 2.33 for Ge and −1.78 for S. A line's dipole needn't follow from the mean Born charges, since their principal values run from 1.15 to 1.73 for K, from 2.25 to 4.47 for Nd, from 1.52 to 2.97 for Ge and from −2.48 to −1.06 for S."]}, "run_times": {"this_property": ["Our DFT code, r²SCAN+rVV10 finite-difference Γ-point phonons with their ground state (14 atoms, 48 k-points): 25 min on 16 vCPUs (AMD EPYC).", "Our DFT code, r²SCAN DFPT permittivity and Born charges with their ground state (14 atoms, 48 k-points, 128-point k-mesh for the field's response in a reduced basis, 384-point k-mesh for the sum of the electric susceptibility): 2.5 min on 16 vCPUs (AMD EPYC).", "Together these used 7.2 vCPU-hours."]}}